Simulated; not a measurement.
{"material": "amorphous Al₀.₆Hf₀.₄O₁.₇ on GaP", "family": "amorphous insulators on silicon, germanium and other cubic channels", "design": {"channel": "GaP", "host": "Al", "guest": "Hf", "share": 0.4, "nitrogen": 0}, "what": "one cell of amorphous Al₀.₆Hf₀.₄O₁.₇", "formula": "Al24Hf16O68", "method": "Quenched from the melt with the learned potential PET-MAD, which also gave the vibrations, and relaxed with its cell in r²SCAN (our DFT code). The gap with vibrations is from one snapshot, so its difference from the gap at rest is noisy. A gap is at Γ. It passes over one filled level for every 20 anions, and up to as many empty ones that are spread over fewer than ten atoms. The optical permittivity is from r²SCAN in VASP.", "check_against_measurements": {"summary": "This method failed its check, against internal photoemission from one group on 12 channels and photoemission from seven groups on silicon. Between channels, a change in the insulator's conduction edge over the channel's valence edge was 0.68 eV off (root mean square), where 0.5 was allowed and predicting no change gives 0.70. A change of insulator was 0.69 eV off for electrons, against 0.64, and 0.87 for holes, against 0.92. Without silica, both were about twice as far off as predicting no change. Against internal photoemission, the conduction edges of insulators other than silica lay 0.5 eV too low on silicon, on average, and 0.5 eV too high on germanium. Barriers for holes were 0.7 eV too high on average, and Al₂O₃'s and HfO₂'s on silicon 0.9 to 2.3 eV too high. Nine of the alloy channels weren't compared, SiGe among them. The channel's gap, which the barrier for electrons subtracts, is unchecked, as are the density, the permittivity and the bonds.", "properties": {}}, "caveats": ["By our own rule, a cell is partly crystallised if its cations' strongest Bragg peak is over half a perfect crystal's. Glassy ones have 0.15 to 0.4 of it, and some lie between.", "The hybrid's gaps of these glasses can miss those of real films by about 2 eV either way. Silica's is 9.9 eV against a measured 8.9 (Afanas'ev and Stesmans, 2000)."], "quench_ps": 13.8, "partly_crystallised": false, "density_g_cm3": 5.74, "optical_permittivity_zz": 3.235, "gap_ev": {"r2scan": 4.45, "hse06": 5.505, "dielectric_dependent_pbe0": 6.828, "dielectric_dependent_pbe0_with_vibrations": 6.838}, "cations": {"Al": {"anions_around": 4.417, "median_bond_angstrom": 1.805}, "Hf": {"anions_around": 6.375, "median_bond_angstrom": 2.114}}, "largest_force_left_ev_angstrom": 0.033, "structure_from_learned_potential": {"lattice_angstrom": [[10.988, 0.0, 0.0], [0.0, 10.988, 0.0], [0.0, 0.0, 10.988]], "sites_fractional": [["O", 0.5756, 0.9719, 0.0114], ["O", 0.814, 0.4426, 0.7057], ["Al", 0.2368, 0.4485, 0.2026], ["O", 0.7999, 0.7019, 0.8806], ["O", 0.788, 0.9302, 0.3009], ["O", 0.3734, 0.3782, 0.6375], ["O", 0.7437, 0.3449, 0.0847], ["O", 0.8336, 0.03, 0.9341], ["O", 0.3708, 0.1564, 0.9874], ["Al", 0.155, 0.5906, 0.5688], ["O", 0.0081, 0.6216, 0.0608], ["Hf", 0.8853, 0.7354, 0.7038], ["O", 0.2041, 0.6913, 0.4567], ["Hf", 0.1352, 0.6138, 0.8397], ["O", 0.8197, 0.8976, 0.7506], ["Hf", 0.8255, 0.9802, 0.4818], ["O", 0.6045, 0.4669, 0.5215], ["Hf", 0.4069, 0.6643, 0.8254], ["Hf", 0.7286, 0.4889, 0.3679], ["O", 0.133, 0.4432, 0.5154], ["O", 0.0313, 0.6391, 0.6574], ["O", 0.7604, 0.1476, 0.444], ["Hf", 0.7153, 0.8773, 0.9067], ["Al", 0.9928, 0.5963, 0.2187], ["Hf", 0.2001, 0.3579, 0.6771], ["Al", 0.3977, 0.9534, 0.3172], ["O", 0.1551, 0.9096, 0.01], ["O", 0.8886, 0.0842, 0.6189], ["Hf", 0.5737, 0.8596, 0.6594], ["O", 0.2044, 0.3601, 0.0674], ["Al", 0.1899, 0.9585, 0.1511], ["Al", 0.8867, 0.0455, 0.7789], ["Hf", 0.8441, 0.2868, 0.6142], ["Al", 0.0376, 0.3699, 0.3977], ["Al", 0.1432, 0.9, 0.8564], ["O", 0.929, 0.8331, 0.5422], ["O", 0.2329, 0.7743, 0.7865], ["O", 0.2446, 0.5556, 0.6974], ["O", 0.3678, 0.9468, 0.1555], ["Al", 0.0618, 0.1352, 0.286], ["O", 0.0172, 0.7704, 0.8602], ["O", 0.3301, 0.3223, 0.252], ["Hf", 0.6703, 0.1369, 0.2866], ["Al", 0.3038, 0.8743, 0.6692], ["O", 0.5309, 0.5371, 0.8045], ["O", 0.5759, 0.7649, 0.1634], ["O", 0.571, 0.7919, 0.8326], ["Al", 0.3862, 0.1122, 0.5712], ["Al", 0.4785, 0.8633, 0.0764], ["O", 0.7122, 0.6953, 0.6464], ["Al", 0.299, 0.721, 0.3317], ["O", 0.6628, 0.321, 0.3075], ["O", 0.6368, 0.2716, 0.6493], ["Al", 0.8688, 0.9656, 0.1598], ["O", 0.8652, 0.4976, 0.2327], ["O", 0.0808, 0.4393, 0.8262], ["O", 0.4371, 0.7968, 0.3629], ["O", 0.4292, 0.9622, 0.598], ["Hf", 0.7996, 0.2077, 0.9698], ["Al", 0.3051, 0.2199, 0.3756], ["O", 0.3221, 0.0623, 0.4038], ["O", 0.1955, 0.2435, 0.8423], ["O", 0.9629, 0.2999, 0.0191], ["O", 0.0195, 0.0271, 0.424], ["O", 0.6012, 0.5213, 0.2288], ["O", 0.1783, 0.913, 0.571], ["Al", 0.2982, 0.2332, 0.1124], ["Al", 0.5089, 0.3401, 0.5668], ["O", 0.6194, 0.2004, 0.9142], ["O", 0.963, 0.2656, 0.2695], ["O", 0.277, 0.9863, 0.7951], ["O", 0.88, 0.3975, 0.4608], ["O", 0.0972, 0.4789, 0.2735], ["Al", 0.8903, 0.3562, 0.1583], ["O", 0.6306, 0.0091, 0.7546], ["Al", 0.921, 0.7297, 0.9863], ["Al", 0.5252, 0.1249, 0.02], ["O", 0.4201, 0.7519, 0.6583], ["Al", 0.5955, 0.3651, 0.1588], ["O", 0.2804, 0.5784, 0.9332], ["Al", 0.5924, 0.1632, 0.7592], ["O", 0.241, 0.1725, 0.6109], ["O", 0.5405, 0.2034, 0.1564], ["O", 0.0454, 0.0099, 0.772], ["O", 0.2133, 0.8563, 0.2881], ["Hf", 0.6347, 0.812, 0.3318], ["O", 0.8431, 0.2092, 0.7943], ["O", 0.8349, 0.84, 0.0653], ["Hf", 0.4735, 0.5947, 0.1191], ["O", 0.7862, 0.1086, 0.1448], ["O", 0.2037, 0.1236, 0.1859], ["O", 0.668, 0.8922, 0.5048], ["O", 0.1444, 0.2383, 0.3921], ["Hf", 0.0844, 0.0801, 0.6005], ["O", 0.446, 0.2303, 0.4686], ["O", 0.0281, 0.2629, 0.6262], ["Al", 0.1031, 0.3336, 0.9421], ["O", 0.3204, 0.5925, 0.2284], ["O", 0.4262, 0.7341, 0.0005], ["Al", 0.3135, 0.1352, 0.8332], ["O", 0.5542, 0.9964, 0.309], ["O", 0.4768, 0.4284, 0.064], ["O", 0.4361, 0.1618, 0.7313], ["Hf", 0.6624, 0.5292, 0.6865], ["O", 0.9966, 0.723, 0.3104], ["O", 0.0196, 0.0005, 0.1963], ["Hf", 0.0756, 0.8358, 0.423], ["O", 0.7189, 0.6672, 0.3859]]}, "structure_after_r2scan": {"lattice_angstrom": [[10.798, 0.09, 0.013], [0.09, 11.059, -0.026], [0.013, -0.026, 11.124]], "sites_fractional": [["O", 0.5785, 0.972, 0.0153], ["O", 0.8126, 0.4488, 0.703], ["Al", 0.2393, 0.4468, 0.2035], ["O", 0.8035, 0.7068, 0.8825], ["O", 0.7914, 0.9229, 0.3003], ["O", 0.3728, 0.3739, 0.6329], ["O", 0.7389, 0.3385, 0.0887], ["O", 0.8374, 0.0318, 0.9305], ["O", 0.3666, 0.15, 0.9847], ["Al", 0.1568, 0.5862, 0.5647], ["O", 0.0081, 0.6226, 0.0679], ["Hf", 0.8867, 0.737, 0.7046], ["O", 0.2072, 0.6874, 0.4557], ["Hf", 0.1438, 0.6135, 0.835], ["O", 0.8182, 0.8981, 0.7496], ["Hf", 0.8248, 0.9834, 0.4763], ["O", 0.6006, 0.4648, 0.5176], ["Hf", 0.4176, 0.6784, 0.8285], ["Hf", 0.7218, 0.485, 0.3634], ["O", 0.1286, 0.4401, 0.5153], ["O", 0.0337, 0.6423, 0.6526], ["O", 0.7519, 0.1448, 0.4355], ["Hf", 0.7208, 0.8804, 0.91], ["Al", 0.9908, 0.5944, 0.2222], ["Hf", 0.1974, 0.3563, 0.6779], ["Al", 0.3915, 0.9507, 0.3193], ["O", 0.1572, 0.9148, 0.0072], ["O", 0.8845, 0.087, 0.6157], ["Hf", 0.5832, 0.8656, 0.6617], ["O", 0.2109, 0.3563, 0.0704], ["Al", 0.1902, 0.9612, 0.1491], ["Al", 0.8817, 0.0473, 0.774], ["Hf", 0.8436, 0.2917, 0.6171], ["Al", 0.0359, 0.3682, 0.3955], ["Al", 0.145, 0.901, 0.8551], ["O", 0.928, 0.8372, 0.5448], ["O", 0.2392, 0.7747, 0.7833], ["O", 0.2444, 0.5506, 0.6928], ["O", 0.3668, 0.9451, 0.1585], ["Al", 0.0637, 0.1351, 0.286], ["O", 0.0228, 0.7685, 0.8616], ["O", 0.3289, 0.3231, 0.2614], ["Hf", 0.6587, 0.1382, 0.2845], ["Al", 0.3087, 0.8743, 0.6673], ["O", 0.5377, 0.5439, 0.808], ["O", 0.579, 0.7637, 0.167], ["O", 0.5733, 0.8008, 0.8345], ["Al", 0.3883, 0.1118, 0.5728], ["Al", 0.4831, 0.8649, 0.0831], ["O", 0.7125, 0.6972, 0.6479], ["Al", 0.2988, 0.7194, 0.3297], ["O", 0.6464, 0.3206, 0.3058], ["O", 0.6377, 0.2729, 0.6491], ["Al", 0.8681, 0.9659, 0.1625], ["O", 0.8627, 0.4947, 0.2323], ["O", 0.0843, 0.4426, 0.8329], ["O", 0.4361, 0.7962, 0.3637], ["O", 0.4337, 0.9632, 0.5994], ["Hf", 0.8017, 0.2065, 0.9701], ["Al", 0.3036, 0.217, 0.3784], ["O", 0.3197, 0.0606, 0.4085], ["O", 0.1943, 0.2439, 0.8403], ["O", 0.9638, 0.3018, 0.018], ["O", 0.0191, 0.0243, 0.4221], ["O", 0.6011, 0.5216, 0.2201], ["O", 0.1804, 0.9106, 0.5706], ["Al", 0.3138, 0.2313, 0.1192], ["Al", 0.5097, 0.3373, 0.5624], ["O", 0.6176, 0.2022, 0.9169], ["O", 0.9624, 0.265, 0.2664], ["O", 0.2788, 0.9855, 0.7924], ["O", 0.876, 0.3923, 0.459], ["O", 0.0971, 0.476, 0.2756], ["Al", 0.8896, 0.3549, 0.1568], ["O", 0.635, 0.0166, 0.7553], ["Al", 0.926, 0.7299, 0.9878], ["Al", 0.5235, 0.1225, 0.0169], ["O", 0.431, 0.7538, 0.6583], ["Al", 0.5869, 0.3649, 0.1579], ["O", 0.2906, 0.5847, 0.9305], ["Al", 0.5941, 0.1689, 0.7617], ["O", 0.2399, 0.1708, 0.6117], ["O", 0.5187, 0.204, 0.1532], ["O", 0.0434, 0.0076, 0.7674], ["O", 0.2114, 0.8563, 0.2888], ["Hf", 0.6351, 0.8103, 0.3339], ["O", 0.8372, 0.2106, 0.7942], ["O", 0.8401, 0.844, 0.0643], ["Hf", 0.4708, 0.5956, 0.113], ["O", 0.7775, 0.1042, 0.144], ["O", 0.2105, 0.1249, 0.1911], ["O", 0.6695, 0.8922, 0.5032], ["O", 0.1399, 0.2343, 0.3971], ["Hf", 0.0844, 0.0774, 0.5982], ["O", 0.4497, 0.2242, 0.4681], ["O", 0.027, 0.2622, 0.6315], ["Al", 0.1089, 0.3349, 0.9455], ["O", 0.319, 0.5931, 0.2257], ["O", 0.4306, 0.7411, 0.0027], ["Al", 0.3126, 0.1334, 0.8326], ["O", 0.5506, 0.9949, 0.3079], ["O", 0.4657, 0.4269, 0.0665], ["O", 0.436, 0.1627, 0.7322], ["Hf", 0.6575, 0.5329, 0.679], ["O", 0.9951, 0.7178, 0.317], ["O", 0.0208, 0.005, 0.194], ["Hf", 0.075, 0.8314, 0.4269], ["O", 0.7098, 0.6603, 0.3894]]}, "run_times": ["r²SCAN and HSE06 on the channel's crystal in our DFT code (8 atoms): 15 s on 16 vCPUs (AMD EPYC).", "melt, quench and vibrations of the glass with PET-MAD, 6 runs (108 atoms): 1,012 to 2,528 s each on 4 vCPUs (AMD EPYC, Intel Xeon).", "r²SCAN relaxation of the glass in our DFT code, 6 runs (108 atoms): 90 to 277 s each on 16 vCPUs (AMD EPYC, Intel Xeon).", "levels of the glass in our DFT code, once with HSE06 and twice with dielectric-dependent PBE0, 6 runs (108 atoms): 257 to 540 s each on 16 vCPUs (AMD EPYC, Intel Xeon).", "melt and quench of the insulator on the channel with PET-MAD, 10 runs (235 atoms): 700 to 1,082 s each on 16 vCPUs (AMD EPYC, Intel Xeon).", "r²SCAN relaxation of the stack in our DFT code, 10 runs (235 atoms): 134 to 686 s each on 16 vCPUs (AMD EPYC, Intel Xeon)."]}